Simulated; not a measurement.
{"formula": "Mg3HgS4", "space_group": "Pmn2_1", "property": "point defect", "of": {"defect": "Li on Hg's site"}, "method": {"name": "DD-RSH-CAM supercell at one k-point, with the atoms held where r²SCAN left them after a search in PBEsol, and corrected for its size", "program": "VASP 6.6.1, with our DFT code for the band gap and the permittivities, and pydefect 0.10.1 for the correction", "known_error": "Four deep acceptors' levels were 0.4 to 1.2 eV deeper than measured."}, "notes": ["Charges from +3 to −1 were calculated, in a supercell of 48 atoms whose images lie 9.6 Å apart. There, at one mean-value k-point, away from Γ, VASP relaxed 15 defect structures with PBEsol, and then, with r²SCAN, the best at each charge that the defect held. A relaxation stops, often at its first step in the second functional, once it is predicted to gain under 4 meV more in the first or 8 meV in the second, and that gain is counted. One that runs out of steps may have up to 50 meV left. The size correction (after Kumagai and Oba) uses a static permittivity of 8.0 to 8.7 by axis.", "VASP then ran DD-RSH-CAM on three of the defect's structures and on the perfect cell, with the atoms held. Those are the states that were stable in r²SCAN or might become so, and the hybrid hasn't tested any other charge. The valence-band top is the perfect cell's highest level, moved by r²SCAN's step from its k-point to the true top, and the gap of 4.1 eV is DD-RSH-CAM's by our DFT code. These values leave out spin–orbit coupling, which hardly changes the ground state's gap. DD-RSH-CAM's share of exact exchange falls from 100% at short range to 22% at long range, which is the inverse of the crystal's electronic permittivity, and is half way between at 0.4 Å.", "This Li has no valence electron left to give once the defect's charge is −1, so at +1 the further holes are on the host's atoms. Only the nearest neighbours are listed, so longer bonds may be left out.", "The remaining notes are on the crystal's structure and ground state.", "The gap in r²SCAN is typically 20 to 30% too narrow, by our tests."], "caution": "Some of these results are doubtful; see the notes after them.", "values": {"host_band_gap_eV": 4.06, "stable_charges": [1, -1], "transition_levels": [{"charges": "+1/-1", "above_valence_band_eV": 1.18, "below_conduction_band_eV": 2.88}]}, "structure": {"cell": {"a": 8.114, "b": 7.025, "c": 6.585}, "sites": [["Mg", "2a", 0, 0.1684, 0], ["Mg", "4b", 0.2501, 0.6662, 0.0005], ["Hg", "2a", 0, 0.8333, 0.4975], ["S", "2a", 0, 0.1791, 0.6277], ["S", "2a", 0, 0.8351, 0.1064], ["S", "4b", 0.2413, 0.3389, 0.1282]], "relaxed_in": "r²SCAN", "starting_structure": "a calculated one from the Alexandria database"}, "ground_state": {"method": "r²SCAN", "program": "our DFT code", "energy_above_hull_meV_per_atom": 29, "magnetic_order": "none"}, "notes_on_the_results": {"notes": ["As the Fermi level rises through the gap, the defect's charge goes from +1 to −1. (+1/−1) lies 1.18 eV above the valence-band top and 2.88 eV below the conduction-band bottom. It takes more than one electron at once (negative U), and there the charge 0 lies 0.21 eV higher.", "Counting from the valence-band top, the study from r²SCAN's energies, in HSE06's gap of 3.2 eV, has (+1/0) unsettled at 0.06 eV; (0/−1) at 0.96 eV. That puts (0/−1) 2.27 eV below HSE06's conduction-band bottom. That study's energy at a charge of 0 isn't plain r²SCAN's, whose self-interaction tends to spread a carrier. The trapped hole's energy is taken from its orbital, as calculated in the same structure without that carrier.", "At a charge of −1, it has 4 S at 2.48 to 2.51 Å, where Hg had 4 S at 2.57 Å. At a charge of +1, it has 4 S at 2.34 to 2.48 Å, where Hg had 4 S at 2.57 Å, and lies 0.4 Å off the site, and 2 S atoms have moved 1.1 Å off their sites, and two S have formed a bond of 2.12 Å.", "With self-interaction taken out, the study in r²SCAN traps a hole 0.96 eV from the valence-band top, at a charge of 0. Methods can differ by half an eV or more on such a carrier, even on one structure."]}, "run_times": {"this_property": ["Our DFT code, r²SCAN DFPT permittivity and Born charges with their ground state (16 atoms, 48 k-points, further k-points of its own for the field's response): 29 s on 16 vCPUs (AMD EPYC).", "Our DFT code, RPA@r²SCAN dielectric matrix at one q-point with its ground state (16 atoms, 2 k-points, 1,566 empty bands, 150 eV screening cutoff): 45 s on 16 vCPUs (AMD EPYC).", "Our DFT code, DD-RSH-CAM single point (16 atoms, 36 k-points): 2.4 min on 16 vCPUs (AMD EPYC).", "Our DFT code, r²SCAN single point (16 atoms, 36 k-points): 15 s on 4 vCPUs (AMD EPYC).", "Our DFT code, HSE06 single point (16 atoms, 36 k-points): 96 s on 16 vCPUs (AMD EPYC).", "Our DFT code, r²SCAN single point with band energies (16 atoms, 54 k-points, bands at 4 k-points): 17 s on 4 vCPUs (AMD EPYC).", "Our DFT code, r²SCAN DFPT Γ-point phonons, permittivity and Born charges with their ground state (16 atoms, 48 k-points, further k-points of its own for the field's response): 66 s on 16 vCPUs (AMD EPYC).", "pydefect, finite-size charge corrections, 24 runs: 2 to 3 s each on 4 vCPUs, summing to 52 s.", "Its runs, timed or not, include those on the perfect crystal, and the semilocal search for the defect's structures."]}}